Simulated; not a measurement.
{"material": "amorphous Sn₆₅In₂₆Al₉ oxide", "nominal_atomic_percent": {"Al": 3.19, "In": 9.2, "O": 64.6, "Sn": 23.01}, "how_its_cells_were_made": "The learned potential PET-MAD-S 1.6 cooled 6 melts of about 99 atoms (starting temperature 3400 to 3800 K) at 74 to 250 K/ps, with its pressure corrected to DFT's, to 45% of their starting temperature, and then to 300 K in a few ps. VASP, in r²SCAN+rVV10 without spin, then relaxed each glass's atoms and volume at 0 K. Springs kept the hot anions from pairing. So fast a quench leaves more disorder than a real glass has, and the composition may really crystallise or unmix.", "cell": "Number 4 of 6. One cell's values scatter about the glass's.", "atoms_in_the_cell": {"Al": 3, "In": 9, "O": 62, "Sn": 22}, "structure": {"method": "A learned potential's quench, last relaxed in r²SCAN+rVV10 by our DFT code.", "cubic_cell_side_angstrom": 10.738, "positions_angstrom": {"Al": [[4.37, 2.9, 5.61], [10.6, 0.6, 1.27], [3.94, 6.36, 0.69]], "In": [[2.89, 1.04, 2.94], [10.68, 1.27, 6.06], [7.77, 2.7, 2.87], [4.23, 1.71, 8.42], [8.86, 6.03, 9.04], [10.58, 3.08, 9.67], [6.84, 0.2, 5.7], [9.19, 8.48, 0.48], [4.39, 8.53, 3.1]], "O": [[0.69, 5.37, 2.79], [4.95, 10.39, 2.4], [2.07, 7.87, 8.33], [5.94, 1.22, 9.57], [9.22, 10.2, 1.61], [10.54, 3.07, 4.89], [8.25, 7.64, 7.75], [0.26, 2.87, 7.59], [4.05, 10.45, 7.88], [6.55, 6.23, 6.15], [3.21, 8.39, 6.05], [3.72, 1.43, 4.91], [2.52, 7.39, 3.11], [3.32, 4.96, 1.58], [7.12, 10.3, 7.66], [10.38, 7.68, 9.81], [5.21, 7.2, 1.63], [6.39, 4.69, 2.29], [5.32, 9.51, 5.4], [6.31, 4.01, 8.23], [10.13, 8.22, 3.02], [0.54, 5.94, 7.63], [8.18, 9.18, 5.17], [2.28, 10.08, 10.07], [10.47, 5.09, 10.01], [4.4, 4.28, 4.46], [10.7, 10.64, 4.46], [4.61, 3.35, 9.99], [5.12, 5.89, 10.18], [2.57, 4.92, 9.63], [1.84, 0.55, 6.81], [2.78, 7.44, 10.73], [8.49, 2.4, 9.3], [9.13, 4.26, 2.69], [8.16, 9.94, 10.0], [7.47, 7.38, 10.18], [8.64, 6.74, 1.46], [4.81, 6.89, 4.32], [0.93, 3.06, 0.82], [8.5, 1.57, 6.63], [1.24, 10.61, 2.11], [9.81, 1.8, 2.3], [9.78, 5.99, 5.2], [2.33, 2.06, 9.38], [7.7, 6.76, 3.9], [3.77, 3.35, 7.22], [7.73, 4.7, 10.5], [3.79, 6.07, 7.07], [2.14, 3.09, 3.25], [3.77, 1.71, 1.17], [10.57, 0.92, 10.24], [6.75, 2.0, 1.16], [5.26, 9.48, 10.35], [5.84, 2.04, 6.31], [0.63, 8.18, 5.47], [10.32, 10.68, 7.79], [1.78, 5.28, 5.38], [8.85, 4.65, 7.29], [7.24, 3.77, 4.77], [7.65, 0.78, 3.85], [5.17, 7.99, 8.22], [2.87, 9.93, 4.02]], "Sn": [[2.64, 5.21, 3.53], [10.72, 4.48, 6.34], [1.27, 0.4, 8.81], [0.2, 3.36, 2.8], [5.0, 7.53, 6.25], [1.16, 8.92, 3.7], [9.56, 6.19, 3.14], [3.45, 10.4, 5.94], [6.72, 3.06, 10.1], [1.83, 7.02, 6.5], [2.84, 3.31, 0.3], [7.46, 3.31, 6.72], [1.22, 6.48, 9.61], [9.03, 10.07, 3.59], [4.37, 4.86, 8.53], [6.16, 5.39, 4.15], [5.39, 0.51, 0.7], [6.78, 6.09, 0.87], [8.63, 0.55, 8.59], [6.81, 8.83, 8.97], [8.34, 7.26, 5.81], [3.58, 8.84, 9.31]]}}, "density": {"method": "The volume that VASP's r²SCAN+rVV10 gave after the learned potential's quench.", "known_error": "It was 4% from the measured density (root mean square) in 45 oxide glasses and dense films.", "g_per_cm3": 6.33}, "thermal_conductivity": {"method": "Calculated by the harmonic theory of Allen and Feldman, in r²SCAN+rVV10 without spin, by our plane-wave PAW DFT code. That relaxed the cell's atoms again at its volume, to 0.003 eV/Å, and found its force constants by perturbation theory, at 500 eV and Γ. They were interpolated to 4×4×4 wavevectors, with the long-ranged forces of the Born charges. A mode's diffusivity sums its couplings to the others by the heat flux, and we gave that sum's delta function a Gaussian's standard deviation of 1.1 meV, which is four spacings of the lower half of the modes. The modes have Bose–Einstein statistics, and the structure is frozen at every temperature. Anharmonicity, the long free paths of sound waves, any electrons' heat and a film's interfaces are left out.", "known_error": "It usually reads low, and it failed its check on films. For about 55 bulk oxide glasses at room temperature, it gave a median 0.8 of the measured value, and 0.65 to 1.1 for eight in ten. About a quarter of those were measured as diffusivities, which we multiplied by our own heat capacities. For 19 oxide and nitride films the median was 0.8 too, but that range was 0.5 to 1.6, and it predicted the changes between one laboratory's films no better than assuming none. In–Zn and In–Ga–Zn oxides read 0.45 to 0.75, and no oxide of Hf or Zr could be checked. Other temperatures are nearly unchecked, and the cold values can be much lower still, as Si₃N₄'s was at 100 K.", "at_300_k_w_per_m_k": 0.764, "along_x_y_and_z_at_300_k_w_per_m_k": [0.73, 0.809, 0.754], "by_temperature_w_per_m_k": {"100 K": 0.406, "150 K": 0.544, "200 K": 0.643, "250 K": 0.714, "300 K": 0.764, "400 K": 0.827, "500 K": 0.862, "600 K": 0.883}}, "dielectric_response": {"method": "Perturbation theory in r²SCAN+rVV10 by our DFT code, on a shifted 2×2×2 mesh, with the ions' part from the harmonic modes at Γ. One soft mode can dominate that part in a cell.", "known_error": "These weren't themselves checked against measurements. In 356 oxide cells both constants were a median 2% above those of a method in VASP, whose static constant erred by about 25% against measured oxides. That one was 1.6 to 1.8 times too high for five of nine films with much La or Zr, and only 0.4 to 0.6 of the four highest measured constants, those of Nb₂O₅, SrTa₂O₆, LaLuO₃ and a bismuth borate.", "electronic_dielectric_constant": 4.15, "static_dielectric_constant": 13.4, "mean_born_charges_e": {"Al": 2.8, "In": 3.38, "O": -2.06, "Sn": 4.04}}, "notes_on_the_results": {"remarks": ["1 of the 6 melts showed Bragg peaks at first, and ended amorphous only when cooled again, faster."]}, "run_times": ["r²SCAN+rVV10 relaxation, perturbation theory with a field and Allen–Feldman sums in our DFT code (96 atoms): 618 s on 16 vCPUs (AMD EPYC)."]}